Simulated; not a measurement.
{"formula": "Ag2NiScF7", "space_group": "Imm2", "property": "spontaneous polarisation and its reversal", "method": {"name": "r²SCAN+U (U = 2.4 eV on Ni), by the Berry phase along a path from a relaxed non-polar structure, at 0 K", "program": "The DFT code, with our own scripts for that structure, the path, the branch and the barrier", "known_error": "In our tests on 22 ferroelectric phases, the polarisation at 0 K was typically 28% from the one measured at finite temperature and usually too high, by half or more in all five with barriers under 5 meV per atom. At worst it was 6.6 times the measured one in SrBi₂Ta₂O₉ and 3.5 times in Sn₂P₂S₆, or 1.9 and 2.3 times other published values, which we took up only after seeing those misses. No measurement tests the barrier or the field."}, "notes": ["The polarisation is the change from the reference, a non-polar structure halfway to the reversed crystal, on the one branch that the Berry phase follows over 5 points of a path from there to the crystal, which are interpolated and not relaxed. It is the charge that this route carries, and one that moves other atoms, or turns whole molecules, can give another size or the opposite sign.", "The reference was relaxed with its symmetry held, and is given with its own axes, origin and order of sites.", "The shifts of the crystal's sites run from the reference to the crystal, and are measured from the mean of the F atoms.", "The remaining notes are on the crystal's structure and ground state.", "In our tests on five chlorides and bromides, the gap in r²SCAN with a U was up to 1.5 eV too narrow. We have tested no fluoride, whose gap may be several eV too narrow.", "r²SCAN+U can choose the wrong magnetic order, or give one to a crystal that really has none."], "caution": "Some of these results are doubtful; see the notes after them.", "structure": {"cell": {"a": 7.432, "b": 10.525, "c": 7.778}, "sites": [["Ag", "4c", 0.2421, 0, 0], ["Ag", "4d", 0, 0.2658, 0.2105], ["Ni", "4c", 0.2481, 0, 0.4618], ["Sc", "4d", 0, 0.2481, 0.7148], ["F", "2a", 0, 0, 0.371], ["F", "2b", 0, 0.5, 0.0482], ["F", "4d", 0, 0.1545, 0.944], ["F", "4d", 0, 0.3487, 0.4907], ["F", "8e", 0.1978, 0.1325, 0.6392], ["F", "8e", 0.1999, 0.3666, 0.7848]], "relaxed_in": "r²SCAN+U (U = 2.4 eV on Ni)", "starting_structure": "a calculated one from the Materials Cloud three-dimensional crystals database, as copied in the data set Massive Atomic Diversity"}, "values": {"spontaneous_polarisation_μC_per_cm2": 3.3, "switching_barrier_upper_bound_meV_per_atom": 0.3, "polar_well_depth_upper_bound_meV_per_atom": 0.3, "ideal_switching_field_upper_bound_MV_per_cm": null, "its_components_along_the_axes_μC_per_cm2": {"c": 3.3}, "quanta_between_branches_μC_per_cm2": {"c": 41.0}, "shifts_along_the_polarisation_Å": {"Ag1": 0.29, "Ag2": -0.02, "Ni": -0.01, "Sc": 0.01, "F1": -0.05, "F2": 0.0, "F3": 0.03, "F4": 0.04, "F5": -0.02, "F6": 0.0}, "reference_band_gap_eV": 2.41, "reference_energy_above_the_crystal_meV_per_atom": 0.3, "reference_structure": {"space_group": "Imma", "cell": {"a": 7.448, "b": 10.506, "c": 7.752}, "sites": [["Ag", "4a", 0, 0, 0], ["Ag", "4c", 0.25, 0.25, 0.25], ["Ni", "4d", 0.25, 0.25, 0.75], ["Sc", "4b", 0, 0, 0.5], ["F", "4e", 0, 0.25, 0.8356], ["F", "8h", 0, 0.0976, 0.2727], ["F", "16j", 0.1992, 0.1173, 0.5712]]}}, "ground_state": {"method": "r²SCAN+U", "program": "dft", "energy_above_hull_meV_per_atom": 14, "magnetic_order": "antiferromagnetic"}, "notes_on_the_results": {"notes": ["The energy hardly changes along the path, so the calculation can't tell whether the crystal is polar at all.", "No switching field is given, since that needs a clear barrier, and a polarisation that is sizeable and grows steadily all along the path.", "The path has a gap at every point that was calculated.", "The search went on to far references, which take a large shear, or a shift of over 1.2 Å for some atom or 0.56 Å as a root mean square, but any that DFT was given couldn't be relaxed, or changed too far as it relaxed."]}, "run_times": {"this_property": ["r²SCAN+U relaxation, 5 runs (22 atoms, spin-polarised): from 12 s (3×3×3 k-mesh, 5 steps) to 70 s (3×3×3 k-mesh, 28 steps) on 16 vCPUs (AMD EPYC), summing to 2.9 min.", "r²SCAN+U single point, 3 runs (22 atoms, spin-polarised): from 20 s (5×5×5 k-mesh) to 39 s (144 k-points) on 16 vCPUs (AMD EPYC), summing to 87 s.", "r²SCAN+U single point with band energies, 2 runs (22 atoms, 5×5×5 k-mesh, spin-polarised): 17 s (bands at 15 k-points) and 33 s (bands at 78 k-points) on 16 vCPUs (AMD EPYC).", "r²SCAN+U single point with Berry-phase polarisation, 5 runs (22 atoms, 4×4×4 k-mesh, spin-polarised): 67 s to 2.0 min each on 16 vCPUs (AMD EPYC), summing to 7.6 min.", "The learned potential PET-OMat, screening of polarisation-switching paths (22 atoms, 2 paths): 23 s on 4 vCPUs (Intel Xeon).", "Together these used 3.4 vCPU-hours."]}}